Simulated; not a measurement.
{"formula": "Pd6ZnSi", "space_group": "I4/mmm", "property": "electric field gradients and quadrupole couplings", "method": {"name": "r²SCAN", "program": "our DFT code", "known_error": "In our tests on 74 crystals, 83 quadrupole couplings of various elements lay typically 10% from the measured ones, and within 25% four times in five, though small ones can be far off."}, "notes": ["The gradients are for atoms at rest. Vzz is the tensor's principal value of largest size. A coupling is the size of eQVzz/h, for the isotope's tabulated quadrupole moment Q (Stone, IAEA, INDC(NDS)-0833, 2021). A site's number counts its element's sites in the structure's order."], "caution": "Some of these results are doubtful; see the notes after them.", "values": {"sites": {"Pd1": {"Vzz_1e21_V_per_m2": null}, "Pd2": {"Vzz_1e21_V_per_m2": -2.54, "asymmetry": 0.13, "isotope": "105Pd", "quadrupole_coupling_size_MHz": 40.5, "highest_NQR_line_MHz": 12.1}, "Zn": {"Vzz_1e21_V_per_m2": -1.78, "asymmetry": 0.0, "Vzz_axis": "along c", "isotope": "67Zn", "quadrupole_coupling_size_MHz": 5.25, "highest_NQR_line_MHz": 1.57}, "Si": {"Vzz_1e21_V_per_m2": -0.9, "asymmetry": 0.0}}}, "structure": {"cell": {"a": 4.07, "c": 13.76}, "sites": [["Pd", "4e", 0, 0, 0.2511], ["Pd", "8g", 0, 0.5, 0.1092], ["Zn", "2a", 0, 0, 0], ["Si", "2b", 0, 0, 0.5]], "relaxed_in": "r²SCAN", "starting_structure": "a calculated one from the Alexandria database"}, "ground_state": {"method": "r²SCAN", "program": "our DFT code", "energy_above_hull_meV_per_atom": 86, "magnetic_order": "none"}, "notes_on_the_results": {"notes": ["In 10²¹ V/m², Vzz comes out as +0.07 (asymmetry 0.00) at Pd1. That isn't given as a value, since it changes much with the k-points.", "The gradient at Pd2 is what is left of large parts that cancel. In our repeats of gradients over 0.3 × 10²¹ V/m² that passed our other checks, our DFT code's and VASP's sizes differed by over a quarter at 3 of 36 sites of Pd and 12 of 55 of Pt.", "At Pd2 and Si, a coarser mesh of k-points may change the gradient by up to a quarter, or by 0.04 × 10²¹ V/m² where it is small."]}, "run_times": {"this_property": ["Our DFT code, r²SCAN single point with electric field gradients (8 atoms, 3,456 k-points): 15 s on 16 vCPUs (AMD EPYC).", "Our DFT code, r²SCAN single point with electric field gradients (8 atoms, 1,728 k-points): 29 s on 4 vCPUs (AMD EPYC).", "Together these used 5.9 vCPU-minutes."]}}